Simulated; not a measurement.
{"formula": "SrMgPd2Al", "space_group": "I-4m2", "property": "plasma frequency and Fermi velocity", "method": {"name": "r²SCAN", "program": "The DFT code and BoltzTraP2 26.3.1", "known_error": "In our tests on 28 metals, its plasma frequencies missed the measured ones by 13% in the median and were mostly too high, most of all in the magnets Fe and FeSn, at 1.7 and 2.6 times the measured."}, "notes": ["BoltzTraP2 interpolated the bands from 444 irreducible k-points. The sums over the Fermi surface are at 300 K, without spin–orbit coupling. The plasma frequency is Drude's, unscreened. All electrons are taken to have one mean free path λ, which isn't calculated. Correlations that make electrons heavier are left out."], "structure": {"cell": {"a": 4.283, "c": 11.442}, "sites": [["Sr", "2a", 0, 0, 0], ["Mg", "2c", 0, 0.5, 0.25], ["Pd", "4e", 0, 0, 0.3791], ["Al", "2d", 0, 0.5, 0.75]], "relaxed_in": "r²SCAN", "starting_structure": "a calculated one from the Alexandria database"}, "values": {"plasma_frequency_eV": 5.41, "rms_fermi_velocity_1e5_m_per_s": 7.69, "resistivity_times_mean_free_path_1e-16_ohm_m2": 13.8, "lowest_plasma_frequency_eV": 4.83, "highest_plasma_frequency_eV": 5.67, "resistivity_times_mean_free_path_along_best_axis_1e-16_ohm_m2": 12.4, "resistivity_times_mean_free_path_along_worst_axis_1e-16_ohm_m2": 17.9}, "ground_state": {"method": "r²SCAN", "program": "dft", "energy_above_hull_meV_per_atom": 45, "magnetic_order": "none"}, "notes_on_the_results": {"notes": ["The plasma frequency is 5.67 eV in the ab plane and 4.83 along c, with a root mean square of 5.41. On their own k-mesh, these sums have 0.40 states per eV and atom at the Fermi level.", "The resistivity times λ is 12.4 × 10⁻¹⁶ Ω m² in the ab plane and 17.9 along c, with a harmonic mean of 13.8."]}, "run_times": {"this_property": ["r²SCAN single point with band energies, 4 runs (5 atoms, 512 k-points): from 15 s (bands at 87 k-points) to 36 s (bands at 320 k-points) on 4 vCPUs (AMD EPYC), summing to 1.7 min.", "r²SCAN single point with band energies (5 atoms, 512 k-points, bands at 444 k-points): 11 s on 16 vCPUs (AMD EPYC).", "BoltzTraP2, band interpolation and Boltzmann transport, 3 runs (5 atoms, 4 bands): from 9 s (87 irreducible k-points) to 11 s (180 irreducible k-points) on 4 vCPUs (AMD EPYC), summing to 29 s.", "Together these used 12 vCPU-minutes."]}}